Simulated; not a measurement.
{"material": "amorphous Si₇₉Al₂₁ oxynitride with 70% N", "family": "silicate glasses and oxynitrides", "design": {"base": "Si", "second": "Al", "second_percent": 21, "third": null, "third_percent": 0, "fourth": null, "fourth_percent": 0, "nitrogen": 70}, "nominal_atomic_percent": {"Al": 8.74, "N": 40.88, "O": 17.52, "Si": 32.87}, "method": "One cell of this glass, which learned potentials quenched from the melt and DFT then relaxed. One cell's values scatter about the glass's. Springs kept the hot anions from pairing. So fast a quench leaves more disorder than a real glass has, and the composition may really crystallise or unmix. VASP then calculated the cells in r²SCAN+rVV10 at one k-point, without spin. A learned potential proposes how the ions follow a strain or a field, and directions in which it slides are pinned. That can leave one cell's modulus a fifth too high. The moduli are Voigt's averages, an upper bound. Neighbours are counted within 1.32 times the cation's usual distance to its three nearest anions, and their means are over the cations. The mean bond length averages each kind of bond's median. The formation energy is from the elements' crystals and molecules, with no correction. The electrons' responses are plain r²SCAN's. The spectrum is of independent electrons on a finer mesh, with the empty bands raised by HSE06's shift. Tauc's line is fitted where α is 30,000 to 200,000 per cm, and no gap is given where it ends well below the cells' lowest transitions. The index is at 633 nm, from ε∞ in a finite field, with that spectrum's dispersion.", "check_against_measurements": {"summary": "Against measurements on dense films and bulk glasses of oxides and oxynitrides, this method's mean error, and its root-mean-square error in a change, were: density 1% low and 5% (45 cases); Young's modulus 18% low and 21% (29 cases); index 1% high and 3% (34 cases); dielectric constant κ 3% low and 37% (76 cases); Tauc gap 13% low and 23% (31 cases, and 1 with no value). Over amorphous materials of all sorts, they were 1% high and 2% for 50 bond lengths, and 1% high and 13% for 53 coordination numbers. No formation energy or thermal conductivity was compared.", "properties": {"density": {"bar": "met", "least_change_taken_as_resolved": "12%"}, "Young's modulus": {"bar": "missed, with an error in a change of 21% (23% among films), against a bar of 11% and 64% for predicting no change", "least_change_taken_as_resolved": "26%"}, "refractive index": {"bar": "missed, with an error in a change of 4.1% among films, against a bar of 3.5% and 19% for predicting no change", "least_change_taken_as_resolved": "7%"}, "dielectric constant κ": {"bar": "missed, with an error in a change of 37% (45% among films), against a bar of 15% and 90% for predicting no change", "least_change_taken_as_resolved": "45%"}, "Tauc gap": {"bar": "missed, with an error in a change of 23%, against a bar of 9% and 39% for predicting no change", "least_change_taken_as_resolved": "26%"}, "mean bond length": {"bar": "missed, with an error in a change of 2.7% among films, against a bar of 2% and 22% for predicting no change", "least_change_taken_as_resolved": "4%"}, "mean coordination number": {"bar": "missed, with an error in a change of 13% (15% among films), against a bar of 10% and 69% for predicting no change", "least_change_taken_as_resolved": "17%"}}}, "atoms_in_the_cell": {"Al": 9, "N": 41, "O": 18, "Si": 33}, "density_g_per_cm3": 2.993, "youngs_modulus_gpa": 212.416, "mean_coordination": 4.167, "mean_bond_length_angstrom": 1.746, "formation_energy_ev_per_atom": -1.631, "static_dielectric_constant": 8.321, "refractive_index": 1.914, "tauc_gap_ev": 4.876, "bulk_modulus_gpa": 147.526, "shear_modulus_gpa": 84.29, "electronic_dielectric_constant": 3.576, "hse06_gap_between_levels_at_gamma_ev": 4.405, "failures": [], "structure_from_the_learned_potential": {"cubic_cell_side_angstrom": 10.422, "positions_angstrom": {"Al": [[9.063, 1.749, 3.98], [9.576, 4.342, 8.101], [0.721, 2.719, 3.097], [5.737, 5.753, 7.673], [8.941, 8.699, 7.012], [10.252, 4.539, 0.45], [6.507, 1.444, 3.266], [5.483, 1.97, 0.397], [4.07, 3.826, 5.437]], "N": [[3.206, 7.679, 0.355], [9.146, 8.491, 5.152], [2.298, 9.213, 8.764], [2.073, 1.12, 3.027], [6.915, 1.569, 1.462], [3.456, 4.857, 0.409], [8.263, 2.994, 8.13], [4.928, 0.481, 4.051], [3.895, 2.257, 6.504], [4.242, 8.037, 4.376], [7.321, 5.539, 2.802], [1.489, 10.208, 6.151], [8.015, 7.251, 0.717], [7.823, 0.354, 4.248], [2.778, 7.782, 6.609], [8.718, 3.709, 0.974], [5.221, 9.067, 9.284], [0.438, 1.72, 8.005], [6.754, 8.412, 3.16], [9.471, 8.415, 2.697], [9.096, 0.349, 7.084], [9.405, 5.856, 9.171], [0.587, 6.371, 4.244], [6.372, 1.509, 6.573], [9.355, 3.695, 3.654], [0.275, 1.395, 4.783], [1.688, 5.96, 8.552], [10.215, 4.508, 6.339], [3.973, 1.595, 1.423], [5.331, 6.934, 1.287], [4.373, 9.892, 6.763], [2.733, 3.353, 8.676], [2.835, 6.092, 2.759], [0.377, 7.835, 10.414], [10.116, 5.864, 1.806], [7.878, 8.068, 8.43], [0.165, 8.025, 7.563], [5.531, 2.54, 9.051], [5.025, 5.266, 4.575], [5.534, 7.422, 6.929], [2.731, 5.323, 5.752]], "O": [[1.081, 3.94, 1.767], [4.735, 9.422, 1.775], [3.574, 0.932, 8.933], [1.421, 4.102, 4.059], [6.518, 3.102, 3.838], [3.832, 2.951, 3.941], [6.662, 5.782, 9.125], [1.476, 1.781, 0.189], [7.664, 4.96, 5.34], [9.623, 1.533, 2.249], [7.057, 9.499, 6.584], [0.3, 3.729, 9.406], [1.952, 9.858, 0.98], [8.516, 2.397, 5.588], [4.0, 5.609, 8.128], [8.974, 1.234, 10.04], [1.26, 9.012, 3.868], [5.891, 4.146, 6.986]], "Si": [[4.329, 8.284, 6.094], [1.889, 8.637, 10.35], [1.597, 8.858, 7.231], [7.689, 0.594, 6.055], [1.372, 2.511, 9.172], [3.876, 9.837, 8.465], [6.602, 2.856, 7.723], [1.017, 5.118, 5.317], [6.378, 8.583, 7.876], [7.916, 6.724, 9.477], [8.936, 3.96, 5.312], [4.01, 2.348, 8.231], [8.745, 4.679, 2.372], [5.155, 9.099, 3.332], [10.412, 7.958, 4.112], [2.385, 0.944, 1.232], [9.166, 1.56, 8.454], [3.762, 1.614, 3.136], [4.861, 0.945, 5.981], [1.355, 0.11, 4.387], [8.22, 9.042, 3.792], [1.204, 5.38, 2.807], [3.755, 6.304, 4.203], [9.635, 7.49, 1.278], [6.864, 7.0, 2.005], [8.528, 2.01, 1.034], [2.942, 4.926, 9.315], [0.276, 0.942, 6.494], [6.548, 4.721, 4.125], [2.735, 6.244, 7.228], [3.69, 6.249, 1.23], [0.283, 6.945, 8.883], [4.762, 8.37, 0.463]]}}, "structure_relaxed_by_dft": {"cubic_cell_side_angstrom": 10.407, "positions_angstrom": {"Al": [[9.057, 1.738, 3.966], [9.558, 4.337, 8.09], [0.716, 2.701, 3.078], [5.725, 5.747, 7.659], [8.926, 8.697, 7.0], [10.239, 4.533, 0.446], [6.496, 1.447, 3.266], [5.484, 1.982, 0.406], [4.059, 3.823, 5.437]], "N": [[3.206, 7.664, 0.343], [9.138, 8.49, 5.151], [2.297, 9.197, 8.752], [2.07, 1.118, 3.021], [6.913, 1.548, 1.468], [3.463, 4.842, 0.412], [8.257, 2.987, 8.117], [4.917, 0.487, 4.043], [3.885, 2.257, 6.493], [4.232, 8.035, 4.357], [7.309, 5.538, 2.806], [1.496, 10.186, 6.147], [8.002, 7.247, 0.716], [7.81, 0.351, 4.24], [2.775, 7.762, 6.589], [8.7, 3.698, 0.966], [5.221, 9.067, 9.269], [0.451, 1.712, 7.996], [6.747, 8.407, 3.148], [9.457, 8.395, 2.698], [9.092, 0.347, 7.08], [9.389, 5.847, 9.169], [0.576, 6.349, 4.235], [6.366, 1.507, 6.576], [9.33, 3.681, 3.648], [0.275, 1.378, 4.775], [1.685, 5.959, 8.548], [10.193, 4.487, 6.334], [3.971, 1.611, 1.423], [5.325, 6.928, 1.286], [4.368, 9.877, 6.75], [2.731, 3.356, 8.661], [2.823, 6.079, 2.748], [0.375, 7.833, 10.399], [10.097, 5.852, 1.804], [7.869, 8.061, 8.415], [0.16, 8.01, 7.547], [5.527, 2.542, 9.047], [5.006, 5.27, 4.579], [5.534, 7.411, 6.913], [2.717, 5.3, 5.748]], "O": [[1.076, 3.924, 1.755], [4.736, 9.42, 1.758], [3.562, 0.935, 8.916], [1.4, 4.078, 4.052], [6.492, 3.101, 3.841], [3.819, 2.964, 3.933], [6.65, 5.781, 9.112], [1.465, 1.778, 0.191], [7.647, 4.948, 5.344], [9.633, 1.529, 2.245], [7.052, 9.492, 6.572], [0.303, 3.728, 9.388], [1.968, 9.847, 0.981], [8.505, 2.374, 5.575], [3.995, 5.606, 8.118], [8.958, 1.213, 10.025], [1.264, 8.989, 3.859], [5.871, 4.139, 6.975]], "Si": [[4.326, 8.272, 6.079], [1.891, 8.629, 10.334], [1.599, 8.834, 7.221], [7.687, 0.611, 6.042], [1.378, 2.509, 9.16], [3.871, 9.825, 8.451], [6.592, 2.854, 7.72], [1.005, 5.098, 5.309], [6.369, 8.577, 7.86], [7.904, 6.724, 9.467], [8.914, 3.944, 5.306], [4.008, 2.353, 8.223], [8.722, 4.666, 2.368], [5.146, 9.092, 3.316], [10.397, 7.939, 4.112], [2.39, 0.951, 1.228], [9.163, 1.556, 8.445], [3.752, 1.625, 3.134], [4.852, 0.948, 5.974], [1.362, 0.098, 4.384], [8.21, 9.028, 3.788], [1.198, 5.357, 2.796], [3.739, 6.301, 4.186], [9.622, 7.481, 1.274], [6.858, 6.998, 2.004], [8.518, 1.998, 1.035], [2.937, 4.924, 9.306], [0.287, 0.936, 6.487], [6.526, 4.721, 4.126], [2.725, 6.229, 7.216], [3.69, 6.242, 1.224], [0.279, 6.939, 8.871], [4.761, 8.362, 0.455]]}}, "run_times": ["melt and quench on the learned potential PET-MAD-S 1.6, 6 runs (96 to 101 atoms): 3,191 to 3,354 s each on 4 vCPUs (Intel Xeon).", "r²SCAN+rVV10 relaxation in VASP, 6 runs (96 to 101 atoms): 212 to 327 s each on 16 vCPUs (AMD EPYC, Intel Xeon).", "r²SCAN response to a field in VASP, 4 runs (96 to 101 atoms): 388 to 827 s each on 16 vCPUs (AMD EPYC, Intel Xeon).", "r²SCAN+rVV10 force constants in VASP, 4 runs (96 to 101 atoms): 318 to 571 s each on 16 vCPUs (AMD EPYC, Intel Xeon).", "r²SCAN+rVV10 elastic constants in VASP, 6 runs (96 to 101 atoms): 555 to 867 s each on 16 vCPUs (AMD EPYC, Intel Xeon).", "HSE06 levels in VASP, 4 runs (96 to 101 atoms): 75 to 130 s each on 16 vCPUs (AMD EPYC, Intel Xeon).", "r²SCAN optical spectrum in VASP, 4 runs (96 to 101 atoms): 351 to 425 s each on 16 vCPUs (AMD EPYC, Intel Xeon)."]}